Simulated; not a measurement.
{"what": "The passage of one In atom through monolayer 1H-MoS₂ with one S vacancy in the upper face.", "series": ["Metals through monolayer 1H-MoS₂ with one S vacancy in the upper face (the metal changes)", "In through monolayer 1H-MoS₂ with one S vacancy in the upper face, under biaxial tension (the strain changes)", "In through openings in monolayer 1H-MoS₂ (the opening changes)", "In through sheets with one chalcogen vacancy in the upper face (the sheet changes)"], "method": "Plane-wave PAW DFT in our DFT code, with a smooth cutoff about 450 eV, Gaussian smearing of 0.01 eV, a dipole correction and a search for lower electronic states at each minimum and top. Structures, and every value that names no other method, are from r²SCAN+rVV10 on Γ alone, at its own lattice constant. The values of HSE06+rVV10, rev-vdW-DF2, RPBE are single points at those structures, and not their own minima or saddles. HSE06's rVV10 has our DFT code's own fitted damping. RPBE has no dispersion. Each value under energies includes the change that r²SCAN+rVV10 gave on a Γ-centred 3×3 k-mesh. The periodic cell is neutral, with one guest, and the sheet free-standing, with no substrate, metal film or field. Energies are static, with no zero-point or thermal terms, and with collinear spin and no spin–orbit coupling.", "search": "The learned potential PET-MAD-S 1.6 proposed the structures: it dropped the atom on up to ten spots of each face (or of one, where they're alike) and put it at 16 random places in the sheet, all within 2.4 Å of the defect's middle, and relaxed 11 ways through, of which 3 had their minima relaxed in DFT. The minima and tops given here were then relaxed in r²SCAN+rVV10, with every atom free and the cell fixed, the tops by a climbing elastic band. The atom was also dropped into the widest channel in r²SCAN+rVV10 itself. The path is the lowest over all those hops, which may be joined through copies by symmetry. Hops that looked far lower than the highest weren't climbed. No path was tried on which the atom stays behind in place of one of the sheet's, so a lower route may exist.", "lab_check": "The barriers are unchecked, as we found no measured one for a metal's passage through a known opening. Against related measurements, mostly on supported sheets or bulk crystals, r²SCAN+rVV10 missed two of our marks. Taking a top under the free atom's energy plus 0.3 eV as passable, it gave 4 of 5 reported outcomes (3 of them inferred with DFT's help), but not the only one that was blocked, Au at bilayer silica. For K on graphene it gave a binding 46% (0.46 eV) stronger, and a height just over 7% lower, than those on graphite, against marks of 25% and 7%. It met our marks on 6 bond lengths in graphene's holes (1.2% off on average; 4 are EXAFS fits of N-doped carbon powders) and on adatoms' sites and magnetism (5 of 6 right, but not Co's site).", "known_errors": "The search can miss a lower path or minimum. A second one, with other random starts and twice the effort, moved 5 of 58 random cases' barriers by over 0.1 eV: one down by 0.4 eV (53%), and four up by 8 to 14%. Another learned potential led DFT to a barrier over 0.1 eV lower in 2 of 27 (by 4 to 5%), and to such a deeper minimum in 1 of 28 (by 7% of its binding). Cells about twice as large moved 10 barriers by 0.05 eV on average (1.5% of their mean, but 45% of the smallest), and their binding energies by up to 7%, though the cases that depend most on the k-mesh weren't among them. In 4 cases VASP, on the same structures, differed by up to 0.02 eV in the barrier (at most 8%) and up to 0.13 eV in the binding energy (29% of that one).", "definitions": "A minimum counts if the guest has pulled none of the sheet's atoms from its place and lies within 3.2 Å of the defect's axis, or else only where no other was found. A landing is the lowest such one that an atom dropped from that side relaxed into, which can lie within the sheet, or at which the proposed paths stopped at over 2.1 Å from the middle on that side, if the way from there has the same top. A barrier is the path's top over that landing, so it leaves out the energy to get away again afterwards. The binding energy is the free atom's and the empty sheet's, less that of the deepest minimum that counts, which needn't lie on the path. A height is over the sheet's middle plane, as that lies about the atom. The solid metal is tetragonal In.", "empty_sheet": {"cell": "Mo27S53", "unstrained_lattice_constant_A": 3.172, "faces_are_alike": false, "widest_straight_channel_radius_to_the_nuclei_A": 1.76, "cell_moment_muB": {"r²SCAN+rVV10": 0.0, "HSE06+rVV10": 0.0, "rev-vdW-DF2": 0.0, "RPBE": 0.0}, "highest_filled_and_lowest_empty_level_from_the_upper_vacuum_eV": {"r²SCAN+rVV10": [-6.08, -4.83], "HSE06+rVV10": [-6.37, -4.65]}, "about": "This is the lowest form that was found from starts near the plain cut. One whose atoms have hopped to other sites could be lower.", "largest_move_as_the_opening_relaxed_A": 0.1}, "free_atom_moment_muB": {"r²SCAN+rVV10": 1.0, "HSE06+rVV10": 1.0, "rev-vdW-DF2": 1.0, "RPBE": 1.0}, "energies": {"barrier_from_above_eV": {"r²SCAN+rVV10": 6.69, "HSE06+rVV10": 6.42, "rev-vdW-DF2": 6.75, "RPBE": 6.88}, "barrier_from_below_eV": {"r²SCAN+rVV10": 6.24, "HSE06+rVV10": 5.95, "rev-vdW-DF2": 6.28, "RPBE": 6.52}, "binding_energy_eV": {"r²SCAN+rVV10": 2.63, "HSE06+rVV10": 2.86, "rev-vdW-DF2": 2.45, "RPBE": 1.79}, "top_over_the_free_atom_eV": {"r²SCAN+rVV10": 4.06, "HSE06+rVV10": 3.56, "rev-vdW-DF2": 4.29, "RPBE": 5.09}, "deepest_minimum_over_the_solid_metal_eV": {"r²SCAN+rVV10": 0.02}, "top_over_the_solid_metal_eV": {"r²SCAN+rVV10": 6.7}, "deepest_minimum_over_an_adatom_on_the_perfect_sheet_eV": {"r²SCAN+rVV10": -1.23, "HSE06+rVV10": -1.37, "rev-vdW-DF2": -1.18, "RPBE": -1.12}, "top_over_an_adatom_on_the_perfect_sheet_eV": {"r²SCAN+rVV10": 5.46, "HSE06+rVV10": 5.05, "rev-vdW-DF2": 5.57, "RPBE": 5.76}}, "agreement": {"barrier_from_above": "The 4 functionals span 0.46 eV (7% of r²SCAN+rVV10's value), and agree on the sign.", "binding_energy": "The 4 functionals span 1.07 eV (41% of r²SCAN+rVV10's value), and agree on the sign.", "top_over_the_free_atom": "The 4 functionals span 1.53 eV (38% of r²SCAN+rVV10's value), and agree on the sign."}, "rates": {"about": "log₁₀ of the passages a second of an atom at the upper landing, by Arrhenius's law with an assumed, and not calculated, attempt frequency of 10¹³ per second. It leaves out getting away on the far side, and the atom's leaving by easier ways.", "at_100_C": {"r²SCAN+rVV10": -77.4, "HSE06+rVV10": -73.7, "rev-vdW-DF2": -78.2, "RPBE": -79.9, "spread_in_decades": 6.2}, "at_400_C": {"r²SCAN+rVV10": -37.1, "HSE06+rVV10": -35.1, "rev-vdW-DF2": -37.5, "RPBE": -38.5, "spread_in_decades": 3.4}}, "landing_from_above": {"height_A": 2.88, "nearest_neighbours_A": {"S": [3.27, 3.27, 3.36, 3.36, 3.39, 3.39], "Mo": [3.4, 3.4, 3.41]}, "guest_hirshfeld_moment_muB": 0.02, "guest_bader_charge_e": 0.55, "largest_move_of_a_sheet_atom_A": 0.07, "cell_moment_muB": {"r²SCAN+rVV10": 1.0, "HSE06+rVV10": 1.0, "rev-vdW-DF2": 1.0, "RPBE": 1.0}, "highest_filled_and_lowest_empty_level_from_the_upper_vacuum_eV": {"r²SCAN+rVV10": [-5.26, -4.73], "HSE06+rVV10": [-5.65, -4.52]}}, "landing_from_below": {"height_A": -3.71, "nearest_neighbours_A": {"S": [2.84, 2.87, 2.9]}, "guest_hirshfeld_moment_muB": 0.01, "guest_bader_charge_e": 0.73, "largest_move_of_a_sheet_atom_A": 0.09, "cell_moment_muB": {"r²SCAN+rVV10": 1.0, "HSE06+rVV10": 1.0, "rev-vdW-DF2": 1.0, "RPBE": 1.0}, "highest_filled_and_lowest_empty_level_from_the_upper_vacuum_eV": {"r²SCAN+rVV10": [-5.3, -4.7], "HSE06+rVV10": [-5.78, -4.5]}}, "top_of_the_path": {"height_A": -1.35, "nearest_neighbours_A": {"S": [2.26, 2.6], "Mo": [2.51, 2.88, 2.95]}, "guest_hirshfeld_moment_muB": 0.04, "guest_bader_charge_e": 0.72, "sheet_bonds_opened": ["Mo–S from 2.37 to 4.74 Å"], "sheet_bonds_made": ["Mo–S from 4.00 to 2.56 Å"], "largest_move_of_a_sheet_atom_A": 1.34, "cell_moment_muB": {"r²SCAN+rVV10": 1.0, "HSE06+rVV10": 1.0, "rev-vdW-DF2": 1.0, "RPBE": 1.0}, "highest_filled_and_lowest_empty_level_from_the_upper_vacuum_eV": {"r²SCAN+rVV10": [-5.58, -5.21], "HSE06+rVV10": [-5.89, -5.09]}, "energy_of_bending_the_sheet_alone_eV": 7.03}, "path": {"about": "From above to below, in r²SCAN+rVV10, without the finer mesh. Energies count from the landing from above, and the images' include the smearing's entropy.", "steps": [{"minimum_eV": 0.0, "height_A": 2.88, "nearest_neighbours_A": {"S": [3.27, 3.27, 3.36, 3.36, 3.39, 3.39], "Mo": [3.4, 3.4, 3.41]}}, {"hop": "climbed", "top_eV": 6.66, "images_height_A": [2.88, 2.13, 1.8, 0.79, -0.24, -1.35, -2.15, -3.23, -3.71], "images_eV": [0.0, 2.85, 4.03, 5.28, 6.17, 6.66, 5.49, 3.07, 0.44], "images_cell_moment_muB": [1.0, 1.0, 1.0, 1.0, 1.0, 1.0, 1.0, 1.0, 1.0]}, {"minimum_eV": 0.44, "height_A": -3.71, "nearest_neighbours_A": {"S": [2.84, 2.87, 2.9]}}], "crosses_this_far_from_the_axis_A": 0.9, "higher_paths_tops_eV": [6.93, 7.19]}, "structures": {"about": "Cartesian positions in Å, from r²SCAN+rVV10, of the guest and of 24 of the sheet's atoms about its way.", "cell": [[14.276, 8.242, 0.0], [-14.276, 8.242, 0.0], [0.0, 0.0, 17.0]], "empty": ["Mo 3.14 -1.81 -0.03", "Mo 1.53 0.89 -0.08", "S 3.08 0.00 1.52", "S 3.16 0.02 -1.60", "Mo 4.74 0.92 0.00", "Mo -1.53 0.89 -0.08", "S 0.00 0.00 -1.65", "Mo -3.16 3.65 0.00", "S -1.54 2.67 1.52", "S -1.60 2.73 -1.60", "Mo 0.00 3.63 -0.03", "S 1.54 2.66 1.52", "S 1.60 2.73 -1.60", "Mo 3.16 3.65 0.00", "S 4.75 2.74 1.57", "S 4.76 2.75 -1.54", "Mo -3.14 -1.81 -0.03", "S -1.54 -2.66 1.52", "S -1.56 -2.75 -1.60", "Mo 0.00 -1.77 -0.08", "S 1.54 -2.66 1.52", "S 1.56 -2.75 -1.60", "S -3.08 0.00 1.52", "S -3.16 0.02 -1.60"], "landing_from_above": ["In 0.00 0.08 2.79", "Mo 3.16 -1.82 -0.03", "Mo 1.60 0.87 -0.11", "S 3.12 -0.01 1.53", "S 3.21 0.00 -1.62", "Mo 4.76 0.91 -0.01", "Mo -1.60 0.87 -0.11", "S 0.00 0.01 -1.65", "Mo -3.17 3.65 0.00", "S -1.55 2.65 1.51", "S -1.59 2.76 -1.60", "Mo 0.00 3.63 -0.02", "S 1.55 2.65 1.51", "S 1.59 2.76 -1.60", "Mo 3.17 3.65 0.00", "S 4.75 2.74 1.56", "S 4.76 2.75 -1.55", "Mo -3.16 -1.82 -0.03", "S -1.55 -2.65 1.53", "S -1.57 -2.75 -1.59", "Mo 0.00 -1.75 -0.07", "S 1.55 -2.65 1.53", "S 1.57 -2.75 -1.58", "S -3.12 -0.01 1.53", "S -3.21 0.00 -1.62"], "landing_from_below": ["In 1.56 0.94 -3.80", "Mo 3.16 -1.83 -0.04", "Mo 1.60 0.87 -0.14", "S 3.10 -0.01 1.50", "S 3.23 -0.02 -1.63", "Mo 4.76 0.92 -0.02", "Mo -1.60 0.89 -0.12", "S -0.02 0.00 -1.65", "Mo -3.17 3.65 -0.01", "S -1.56 2.66 1.50", "S -1.61 2.77 -1.61", "Mo -0.02 3.64 -0.03", "S 1.55 2.64 1.48", "S 1.59 2.79 -1.61", "Mo 3.18 3.65 -0.01", "S 4.74 2.73 1.55", "S 4.78 2.76 -1.56", "Mo -3.15 -1.82 -0.03", "S -1.54 -2.65 1.53", "S -1.57 -2.76 -1.59", "Mo 0.00 -1.77 -0.08", "S 1.55 -2.66 1.52", "S 1.57 -2.76 -1.59", "S -3.09 0.00 1.52", "S -3.21 0.00 -1.62"], "top_of_the_path": ["In 0.86 0.67 -1.58", "Mo 3.24 -1.87 -0.06", "Mo 2.72 1.51 -0.12", "S 3.28 -0.07 1.55", "S 3.63 -0.16 -1.67", "Mo 5.08 0.69 0.10", "Mo -1.78 0.74 -0.43", "S -0.85 -0.45 -2.55", "Mo -3.15 3.60 -0.04", "S -1.51 2.47 1.31", "S -1.64 2.79 -1.72", "Mo -0.04 3.72 -0.11", "S 1.56 2.82 1.51", "S 1.64 3.15 -1.73", "Mo 3.12 4.00 0.08", "S 4.69 2.70 1.58", "S 4.62 2.65 -1.40", "Mo -3.29 -1.88 -0.16", "S -1.59 -2.60 1.36", "S -1.79 -2.97 -1.75", "Mo -0.24 -1.82 -0.44", "S 1.38 -2.49 1.32", "S 1.62 -2.74 -1.70", "S -3.10 -0.07 1.37", "S -3.52 -0.06 -1.76"]}, "run_times": ["relaxation with r²SCAN+rVV10 in our DFT code (3 atoms): 6 s on 8 vCPUs (AMD EPYC).", "starting structures, relaxed by the learned potential PET-MAD-S 1.6 (80 atoms): 50 s on 4 vCPUs (AMD EPYC).", "r²SCAN+rVV10 relaxations in our DFT code, with searches for lower electronic states, 20 runs (80 to 81 atoms): 90 to 283 s each on 16 vCPUs (AMD EPYC).", "a search for resting places and paths, by the learned potential PET-MAD-S 1.6 (81 atoms): 2,565 s on 8 vCPUs (AMD EPYC).", "r²SCAN+rVV10 climbing elastic band in our DFT code, with a search for lower electronic states at its top, 3 runs (81 atoms): 1,224 to 3,604 s each on 16 vCPUs (AMD EPYC, Intel Xeon).", "single points in our DFT code, with searches for lower electronic states, by r²SCAN+rVV10, rev-vdW-DF2, RPBE, 5 runs (1 to 81 atoms): 237 to 1,049 s each on 16 vCPUs (AMD EPYC).", "HSE06+rVV10 single point in our DFT code, started from r²SCAN+rVV10's, with searches for lower electronic states, 4 runs (80 to 81 atoms): 37 to 78 s each on one H200.", "single points in our DFT code, with searches for lower electronic states, by r²SCAN+rVV10 (80 atoms): 447 s on 16 vCPUs (AMD EPYC).", "HSE06+rVV10 single point in our DFT code, started from r²SCAN+rVV10's, with searches for lower electronic states (1 atoms): 30 s on one H100.", "r²SCAN+rVV10 relaxation of the solid metal in our DFT code (1 atoms): 17 s on 8 vCPUs (AMD EPYC)."]}